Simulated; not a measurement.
{"formula": "SrCu2O2", "space_group": "I4_1/amd", "property": "point defect", "of": {"defect": "interstitial Cu"}, "method": {"name": "r²SCAN supercell at one k-point, searched from several starting structures in PBEsol, corrected for its size, and set against HSE06's band edges", "program": "VASP 6.6.1, with our DFT code for the band edges and the permittivity, and pydefect 0.10.1 for the correction", "known_error": "This sort of defect wasn't checked systematically, but donors' levels deeper than 0.1 eV were 0.4 eV from measured ones on average, and anion vacancies' 0.6 eV; formation energies were 0.5 eV off for Schottky and Frenkel pairs, nearly all in halides, and a like calculation of neutral oxygen vacancies was 0.8 eV off."}, "notes": ["Charges from +3 to −3 were calculated, in a supercell of 50 atoms whose images lie 9.8 Å apart. There, at one mean-value k-point, away from Γ, VASP relaxed 16 defect structures with PBEsol, and then, with r²SCAN, the best at each charge that the defect held. A relaxation stops, often at its first step in the second functional, once it is predicted to gain under 4 meV more in the first or 8 meV in the second, and that gain is counted. One that runs out of steps may have up to 50 meV left. The size correction (after Kumagai and Oba) uses a static permittivity of 8.8 to 15.9 by axis.", "Each charge's spin was chosen in PBEsol, at a k-point that splits degenerate levels, so a higher one may be the true one. Only its likeliest places were calculated, so a lower one may have been missed. Only the nearest neighbours are listed, so longer bonds may be left out.", "The remaining notes are on the crystal's structure and ground state.", "r²SCAN binds monovalent Cu in oxides too weakly against divalent Cu and the metal, by about 0.1 eV for each Cu atom in our test against measurement. So it makes Cu₂O unstable against CuO and Cu, though the real one is stable.", "r²SCAN puts Cu's and Ag's filled d levels too high, so such a compound's gap is typically 0.8 to 1.5 eV too narrow, and can close."], "caution": "Some of these results are doubtful; see the notes after them.", "values": {"stable_charges": null, "transition_levels": null, "formation_energy_with_fermi_level_at_valence_band_top_eV": null, "formation_energy_with_fermi_level_in_mid_gap_eV": null}, "structure": {"origin_choice": 2, "cell": {"a": 5.459, "c": 9.795}, "sites": [["Sr", "4a", 0, 0.75, 0.125], ["Cu", "8d", 0, 0, 0.5], ["O", "8e", 0, 0.25, 0.1251]], "relaxed_in": "r²SCAN", "starting_structure": "a calculated one from the Materials Project"}, "ground_state": {"method": "r²SCAN", "program": "our DFT code", "energy_above_hull_meV_per_atom": 29, "magnetic_order": "none"}, "notes_on_the_results": {"notes": ["The band edges are HSE06's, by our DFT code, 3.2 eV apart. Aligned by the mean electrostatic potential, HSE06's valence-band top lies 0.92 eV below r²SCAN's, and its conduction-band bottom 0.12 eV above r²SCAN's, whose gap is 2.15 eV with the supercell's settings. Unless it is said below, a deep level stays put while those edges move, so its depth changes by that edge's shift.", "The defect's levels aren't settled, since at a charge of −3 the whole cell rearranged. Started from the same rearrangement, the perfect supercell gains nothing that matters in PBEsol, so the rearrangement is the defect's own, and reaches too far for this cell.", "The study goes on without counting those runs of the defect, so none of the numbers below is settled. As the Fermi level rises through the gap, the defect's charge goes from +1 to −1, then −2. (+1/−1) isn't settled: at a charge of 0, the search for a trapped electron found only one that has at most a quarter of its orbital on any one atom, and whose depth this method can't give. Such a carrier can still be a small polaron that one atom shares with its neighbours. By r²SCAN or r²SCAN+rVV10, with the self-interaction taken out, most that we examined had over two thirds of their orbital on seven atoms. Whatever that state's energy, the charges +1 and −1 cross 2.45 eV above the valence-band top and 0.74 eV below the conduction-band bottom, so the donor level is at least that deep. The charge of −1 may not be stable at all, since the state at a charge of 0 may lie lower. (−1/−2) lies 2.83 eV above the valence-band top and 0.36 eV below the conduction-band bottom.", "At a charge of +1, it has 2 O at 2.04 to 2.08 Å and 3 Cu at 2.32 to 2.36 Å. At a charge of −1, it has 1 O at 1.90 Å and 1 Cu at 2.22 Å, and one Cu atom has moved 1.1 Å away from it. At a charge of −2, with one unpaired electron and 58% of the atoms' spin on four Cu and two O, it has 1 O at 1.93 Å and 1 Cu at 2.26 Å, and one Cu atom has moved 1.1 Å away from it.", "Formation energy, not settled: 2.00 eV with the Fermi level in mid-gap (0.41 eV at the valence-band top and 1.75 eV at the conduction-band bottom), under the conditions of growth that favour the defect most, with a chemical potential, counted from the element at 0 K, of 0.00 eV for Cu, in equilibrium with elemental Cu. These energies put the crystal 29 meV per atom above its competing phases of other formulas, which is within the functional's error, so it is taken as level with them, which narrows the chemical potentials' range or fixes them.", "At a charge of −2 the defect can capture a hole from the valence-band top, which frees 2.83 eV. Its luminescence isn't settled, since its levels aren't, so these numbers are only for information. The atoms then move, by 3.2 amu^½ Å in mass-weighted distance, and give 0.36 eV to phonons, so the emission peaks at 2.47 eV. Of that relaxation, 0.18 eV is the correction for the cell's size, mostly for the ions' polarisation beyond it. The motion and its forces are only those within the cell. By the forces that set off that motion, the phonons' mean energy is 41 meV, and so the Huang–Rhys factor is 8.8. That makes the band 0.29 eV wide at half its height in the cold, and 0.35 eV at 300 K. The two states' parabolas cross 4.2 eV up, which is the classical barrier to capture without light. Any error in HSE06's gap passes into these energies.", "At a charge of −3 at least one starting structure didn't settle, or rearranged the whole cell, and is left out. Where Cu has a partly filled d or f shell, its levels are less sure, since r²SCAN misplaces such a shell.", "These further numbers aren't settled. A state at a charge of 0 isn't counted, since a carrier might trap itself more deeply. Another state at a charge of −3 isn't counted, since the whole cell rearranged. If they are counted, then by r²SCAN's own states, at +3, +2, +1, 0, −1, −2 and −3, (+1/0) lies 0.74 eV below the conduction-band bottom, (0/−1) lies 0.74 eV below the conduction-band bottom and the uncounted state at a charge of −3 misses being stable by 0.10 eV. At a charge of 0 the search for a trapped electron found one that is bound by 0.93 eV, but only 17% of it lies on its leading atom. The distortion that traps the electron costs 0.29 eV, so that its light would peak at 1.97 eV."]}, "run_times": {"this_property": ["Our DFT code, r²SCAN single point (10 atoms, 75 k-points): 5 s on 4 vCPUs (Intel Xeon Platinum 8488C).", "Our DFT code, HSE06 single point (10 atoms, 75 k-points): 12 s on 16 vCPUs (AMD EPYC).", "Our DFT code, r²SCAN single point with band energies (10 atoms, 147 k-points, bands at 4 k-points): 7 s on 4 vCPUs (AMD EPYC).", "Our DFT code, r²SCAN DFPT Γ-point phonons, permittivity and Born charges with their ground state (10 atoms, 5×5×5 k-mesh, further k-points of its own for the field's response): 24 s on 16 vCPUs (AMD EPYC).", "pydefect, finite-size charge corrections, 29 runs: 2 to 3 s each on 4 vCPUs, summing to 66 s.", "Its runs, timed or not, include those on the perfect crystal, and any on an element, but not those behind its hull of competing phases."]}}